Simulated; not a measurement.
{"material": "amorphous SiO₂/largely crystalline HfO₂ with an oxide layer of 75% Yb and 25% Mg", "family": "dipole layers between amorphous silica and largely crystalline hafnia", "design": {"dopant": "Mg", "codopant": "Yb", "share": 75}, "added_cations_1e14_per_cm2": {"Mg": 1.81, "Yb": 5.44}, "method": "Learned potentials made this structure. NEP89 quenched the two films, and PET-MAD relaxed them, and then, with every mass set to 25 u, melted the middle of the stack at 5000 K, held it at 3200 K for 4.5 ps, cooled it to 1400 K in 9 ps and then to 100 K, and relaxed it. r²SCAN in VASP at 420 eV (PAW, Γ point, dipole correction) then relaxed it for up to 12 steps, towards 0.12 eV/Å. Atoms tagged 0 stayed where the potentials put them, and those tagged 2 moved as one body. A threshold shift is the vacuum step of a blank, which is the same stack with a layer of HfO₂, less this stack's. The learned potential is poor for open 4f shells, so it melted Lu in place of Yb, and only the DFT relaxation tells the two apart. There Yb is trivalent, with its 4f electrons held in the core, so their levels are left out of the gap. Our DFT code has no PAW file of Eu, Gd or Yb with 4f in the core, so VASP calculated these cells. The undoped ones are our DFT code's.", "check_against_measurements": "This method missed its check: for six elements, differences between mean shifts were 0.32 V off, where 0.25 was allowed and predicting no change gives 0.44. That supports a large change's direction, and not its size. The other quantities are unchecked. No measured shift was compared for Yb.", "limits": "There is no silicon channel, gate metal or fixed charge, and the layer was put at the interface by hand. The potentials have no explicit long-range electrostatics. PET-MAD's energies favour large dipoles more than r²SCAN's do, so it probably exaggerates differences between layers. The slab's free faces can set its gap. The melt's height is fixed by an assumed volume for each oxide, which the added thickness mostly repeats.", "note": "This is one small glass. Its step scatters from glass to glass by 0.6 to 1.2 V, depending on the layer, so only the mean of many is a prediction. A state's shares are of its weight inside VASP's PAW spheres, and another division would give other shares.", "zero_of_the_shifts": "The blank only adds HfO₂ to HfO₂, which should shift nothing, yet its vacuum step lies 0.26 ± 0.05 V from that of the stack with no layer, for an unknown cause. So the zero of these shifts is unsure by about that much, and those from the blank were mostly more negative than the measured ones.", "threshold_shift_of_all_cells_V": {"mean": -0.277, "standard_error": 0.067, "cells": 126, "mean_from_the_stack_with_no_layer": -0.003}, "r2SCAN": {"vacuum_step_hafnia_less_silica_eV": -1.084, "slab_gap_eV": 4.238, "highest_filled_state_shares": {"O": 0.78, "Si": 0.0, "Hf": 0.05, "Mg": 0.0, "Yb": 0.17}, "lowest_empty_state_shares": {"O": 0.14, "Si": 0.0, "Hf": 0.81, "Mg": 0.0, "Yb": 0.05}, "threshold_shift_V": -0.087, "largest_force_left_eV_per_angstrom": 0.346, "dopants": {"Mg": {"effective_coordination_number": 3.89, "oxygen_bond_angstrom": 1.95, "share_of_its_oxygens_on_Si": 0.5, "share_of_its_oxygens_on_Hf": 0.62}, "Yb": {"effective_coordination_number": 5.04, "oxygen_bond_angstrom": 2.212, "share_of_its_oxygens_on_Si": 0.15, "share_of_its_oxygens_on_Hf": 0.85}}, "Si_O_Si_bridges": 45, "oxygens_on_one_Si": 6, "O_O_bonds": 0}, "structure_from_the_learned_potentials": {"cell_angstrom": [10.5, 10.5, 29.0], "elements": "O O O O O Si Si O O O O O O O Si O O Si O O O Si Si Si Si O O Si O O O Si O Si O O O O O O O Si O O O Si O Si O O Si Si O O Si O Si O O Si Si O O O Si O Si O O Si O Si Hf Hf Hf Hf Hf O O O O Hf O O Hf O Hf Hf Hf O O O O Hf O Hf O O O O O O O O O O O O O O O Hf Hf O Hf O Hf O O O Hf O Hf O O O O Hf O Hf O Hf Hf Hf O O O O O O O O O Hf O Mg O O Yb O Yb Yb O O Yb Mg O O O O Yb Yb O", "tags": "1110111100111110000111101000101100000110110110000100000100101100011000012121212121222121221112221112222122112112122122121111221111112122122122111111111111111111111", "positions_angstrom": [[3.176, 8.576, 13.248], [2.259, 8.933, 10.882], [2.078, 4.733, 10.211], [6.349, 4.383, 5.873], [7.068, 8.886, 9.517], [2.434, 9.666, 12.307], [1.928, 4.621, 11.855], [4.753, 7.142, 11.726], [3.03, 7.819, 6.225], [0.044, 4.913, 8.603], [10.311, 0.329, 10.034], [8.151, 3.849, 12.153], [3.848, 0.257, 14.909], [5.971, 4.942, 11.536], [3.628, 6.978, 12.927], [4.617, 9.996, 6.393], [5.6, 1.878, 5.879], [1.66, 4.864, 8.66], [2.139, 3.711, 7.627], [2.34, 6.116, 12.376], [7.454, 7.225, 11.501], [6.624, 3.462, 11.627], [2.501, 9.383, 9.347], [7.954, 4.515, 6.137], [6.073, 6.467, 11.032], [3.749, 8.804, 8.574], [10.024, 2.492, 7.559], [2.183, 3.877, 6.006], [6.647, 2.852, 10.085], [4.959, 3.397, 7.952], [1.448, 2.242, 10.575], [9.576, 3.366, 12.73], [3.728, 3.622, 5.576], [8.817, 10.15, 6.273], [9.662, 0.844, 5.541], [1.021, 2.878, 5.411], [1.15, 9.013, 8.572], [5.846, 2.514, 12.631], [6.169, 6.499, 9.393], [2.187, 6.271, 8.064], [0.318, 4.318, 12.299], [2.889, 1.508, 10.541], [5.723, 0.973, 8.352], [9.515, 8.41, 10.006], [2.72, 0.471, 9.327], [6.803, 7.678, 8.424], [1.872, 5.429, 5.598], [10.202, 9.527, 9.056], [5.679, 7.827, 7.255], [3.179, 0.636, 11.945], [5.149, 3.364, 6.325], [10.038, 2.383, 5.931], [9.385, 9.998, 7.774], [8.171, 4.303, 7.752], [5.798, 0.552, 6.77], [4.165, 2.374, 10.174], [9.48, 3.697, 8.501], [8.848, 3.365, 5.391], [9.908, 1.829, 12.146], [4.233, 8.568, 7.06], [8.079, 8.601, 10.829], [9.433, 2.93, 9.922], [7.244, 10.468, 6.39], [8.555, 5.945, 5.62], [9.135, 7.288, 6.34], [2.843, 3.464, 12.48], [5.418, 2.382, 9.135], [8.223, 7.359, 7.699], [0.26, 7.228, 6.517], [1.817, 6.752, 6.553], [8.934, 8.699, 5.538], [10.402, 1.816, 10.563], [0.981, 1.426, 23.173], [4.863, 4.992, 19.385], [3.576, 3.176, 22.088], [10.136, 8.394, 19.432], [8.824, 6.676, 22.065], [3.603, 3.369, 19.986], [2.459, 4.925, 21.792], [6.206, 3.752, 15.208], [7.704, 4.927, 21.78], [1.998, 9.887, 15.335], [4.946, 3.18, 23.561], [7.388, 10.171, 23.598], [6.24, 1.425, 23.184], [9.182, 8.771, 17.714], [3.576, 6.678, 22.085], [6.176, 3.025, 17.029], [8.822, 10.176, 22.064], [2.133, 3.174, 23.609], [1.343, 1.205, 15.928], [9.037, 6.734, 19.977], [0.884, 8.264, 15.73], [6.241, 4.926, 23.181], [10.191, 3.176, 23.54], [0.985, 4.924, 23.175], [4.558, 8.13, 17.812], [8.892, 10.216, 19.868], [4.069, 6.433, 14.333], [4.986, 1.432, 21.603], [4.986, 8.426, 21.601], [7.39, 6.676, 23.596], [2.131, 6.677, 23.602], [3.633, 10.289, 19.921], [7.705, 8.426, 21.777], [10.233, 1.43, 21.583], [9.434, 1.247, 17.709], [6.679, 6.022, 19.078], [10.234, 8.43, 21.585], [10.311, 5.153, 18.406], [9.073, 3.1, 19.96], [6.242, 8.424, 23.18], [6.168, 7.067, 17.378], [7.389, 3.177, 23.598], [0.985, 8.427, 23.172], [6.859, 9.012, 16.82], [3.574, 10.179, 22.084], [4.945, 10.179, 23.556], [3.546, 6.503, 19.904], [2.13, 10.177, 23.605], [2.342, 2.967, 16.87], [9.54, 6.335, 15.662], [4.741, 1.517, 19.521], [4.262, 1.843, 17.537], [10.192, 6.677, 23.539], [4.945, 6.678, 23.561], [6.041, 3.203, 19.134], [2.909, 8.645, 18.915], [6.918, 1.226, 16.65], [9.967, 1.882, 15.859], [3.506, 3.41, 15.35], [8.518, 4.834, 19.121], [8.822, 3.177, 22.065], [10.489, 1.255, 19.493], [2.458, 1.429, 21.79], [10.233, 4.925, 21.587], [6.09, 0.207, 18.912], [2.46, 8.43, 21.792], [4.984, 4.931, 21.602], [0.992, 9.992, 19.423], [10.189, 10.182, 23.538], [7.704, 1.426, 21.786], [1.243, 7.458, 18.612], [7.823, 10.405, 18.003], [9.514, 0.08, 14.947], [9.7, 10.486, 12.974], [6.743, 6.491, 15.631], [1.34, 2.536, 18.848], [4.066, 2.209, 13.638], [9.286, 3.147, 14.315], [4.919, 10.26, 16.738], [1.503, 4.588, 19.614], [7.952, 4.087, 17.248], [1.162, 10.079, 13.214], [9.252, 8.435, 15.659], [4.716, 5.035, 15.352], [2.798, 9.696, 17.18], [2.436, 4.794, 17.731], [8.324, 9.649, 11.992], [5.06, 5.14, 17.349], [8.055, 4.901, 15.241], [0.827, 6.036, 16.75], [0.56, 3.614, 16.202]]}, "structure_after_r2SCAN": {"cell_angstrom": [10.5, 10.5, 29.0], "elements": "O O O O O Si Si O O O O O O O Si O O Si O O O Si Si Si Si O O Si O O O Si O Si O O O O O O O Si O O O Si O Si O O Si Si O O Si O Si O O Si Si O O O Si O Si O O Si O Si Hf Hf Hf Hf Hf O O O O Hf O O Hf O Hf Hf Hf O O O O Hf O Hf O O O O O O O O O O O O O O O Hf Hf O Hf O Hf O O O Hf O Hf O O O O Hf O Hf O Hf Hf Hf O O O O O O O O O Hf O Mg O O Yb O Yb Yb O O Yb Mg O O O O Yb Yb O", "tags": "1110111100111110000111101000101100000110110110000100000100101100011000012121212121222121221112221112222122112112122122121111221111112122122122111111111111111111111", "positions_angstrom": [[3.228, 8.644, 13.194], [2.274, 8.959, 10.854], [2.126, 4.796, 10.194], [6.349, 4.383, 5.873], [7.074, 8.877, 9.531], [2.467, 9.719, 12.255], [1.998, 4.664, 11.827], [4.811, 7.205, 11.696], [3.03, 7.819, 6.225], [0.044, 4.913, 8.603], [10.321, 0.316, 10.052], [8.234, 3.937, 12.037], [4.039, 0.356, 14.751], [5.981, 4.961, 11.522], [3.722, 7.055, 12.92], [4.617, 9.996, 6.393], [5.6, 1.878, 5.879], [1.66, 4.864, 8.66], [2.139, 3.711, 7.627], [2.461, 6.118, 12.428], [7.504, 7.194, 11.48], [6.704, 3.512, 11.58], [2.503, 9.412, 9.321], [7.954, 4.515, 6.137], [6.1, 6.479, 11.012], [3.749, 8.804, 8.574], [10.024, 2.492, 7.559], [2.183, 3.877, 6.006], [6.688, 2.889, 10.042], [4.959, 3.397, 7.952], [1.458, 2.284, 10.453], [9.646, 3.448, 12.636], [3.728, 3.622, 5.576], [8.817, 10.15, 6.273], [9.662, 0.844, 5.541], [1.021, 2.878, 5.411], [1.15, 9.013, 8.572], [5.982, 2.542, 12.601], [6.182, 6.489, 9.377], [2.187, 6.271, 8.064], [0.383, 4.403, 12.22], [2.901, 1.554, 10.483], [5.723, 0.973, 8.352], [9.528, 8.384, 9.979], [2.734, 0.498, 9.278], [6.803, 7.678, 8.424], [1.872, 5.429, 5.598], [10.202, 9.527, 9.056], [5.679, 7.827, 7.255], [3.207, 0.674, 11.871], [5.149, 3.364, 6.325], [10.038, 2.383, 5.931], [9.385, 9.998, 7.774], [8.171, 4.303, 7.752], [5.798, 0.552, 6.77], [4.202, 2.393, 10.163], [9.48, 3.697, 8.501], [8.848, 3.365, 5.391], [9.978, 1.889, 12.11], [4.233, 8.568, 7.06], [8.113, 8.584, 10.827], [9.425, 2.917, 9.903], [7.244, 10.468, 6.39], [8.555, 5.945, 5.62], [9.135, 7.288, 6.34], [2.865, 3.438, 12.374], [5.447, 2.394, 9.127], [8.223, 7.359, 7.699], [0.26, 7.228, 6.517], [1.817, 6.752, 6.553], [8.934, 8.699, 5.538], [10.428, 1.825, 10.517], [1.393, 1.739, 22.918], [5.302, 5.296, 19.184], [3.987, 3.489, 21.833], [10.501, 8.675, 19.196], [9.236, 6.989, 21.809], [3.996, 3.702, 19.742], [2.871, 5.238, 21.537], [6.448, 4.184, 15.12], [8.116, 5.24, 21.525], [2.194, 10.002, 15.256], [5.358, 3.493, 23.306], [7.8, 10.483, 23.343], [6.652, 1.737, 22.929], [9.384, 8.905, 17.554], [3.988, 6.991, 21.83], [6.586, 3.277, 16.835], [9.234, 10.489, 21.808], [2.545, 3.486, 23.354], [1.548, 1.322, 15.786], [9.459, 7.019, 19.753], [1.111, 8.429, 15.696], [6.653, 5.239, 22.926], [10.602, 3.488, 23.284], [1.397, 5.236, 22.919], [4.978, 8.511, 17.793], [9.288, 10.5, 19.643], [4.227, 6.625, 14.355], [5.398, 1.745, 21.347], [5.398, 8.739, 21.346], [7.801, 6.989, 23.34], [2.543, 6.989, 23.346], [4.01, 10.616, 19.687], [8.117, 8.738, 21.522], [10.645, 1.742, 21.328], [9.798, 1.492, 17.57], [7.093, 6.349, 18.899], [10.645, 8.743, 21.33], [10.701, 5.438, 18.123], [9.463, 3.414, 19.722], [6.654, 8.736, 22.924], [6.531, 7.399, 17.26], [7.801, 3.49, 23.342], [1.397, 8.74, 22.917], [7.097, 9.41, 16.603], [3.986, 10.492, 21.829], [5.357, 10.492, 23.301], [3.885, 6.749, 19.673], [2.542, 10.49, 23.35], [2.527, 3.111, 16.668], [10.029, 6.47, 15.232], [5.072, 1.836, 19.284], [4.646, 2.101, 17.295], [10.604, 6.99, 23.284], [5.357, 6.99, 23.306], [6.383, 3.539, 18.88], [3.26, 8.909, 18.79], [7.456, 1.594, 16.413], [10.162, 2.008, 15.686], [3.721, 3.492, 15.149], [8.948, 5.14, 18.89], [9.234, 3.49, 21.81], [10.889, 1.537, 19.278], [2.869, 1.741, 21.534], [10.645, 5.237, 21.332], [6.483, 0.616, 18.677], [2.872, 8.743, 21.536], [5.395, 5.244, 21.346], [1.365, 10.272, 19.177], [10.601, 10.495, 23.283], [8.116, 1.738, 21.531], [1.622, 7.675, 18.5], [8.175, 10.677, 17.783], [9.661, 0.178, 14.892], [9.759, 10.562, 12.938], [7.533, 7.053, 15.626], [1.726, 2.844, 18.662], [4.156, 2.221, 13.506], [9.379, 3.27, 14.218], [5.183, 10.508, 16.574], [1.964, 5.035, 19.313], [8.305, 4.409, 17.058], [1.218, 10.155, 13.166], [9.34, 8.488, 15.495], [4.748, 5.152, 15.335], [3.105, 9.856, 17.019], [2.775, 5.005, 17.343], [8.412, 9.6, 12.01], [5.392, 5.656, 17.172], [8.384, 5.195, 15.056], [1.2, 6.322, 16.445], [0.781, 3.704, 15.978]]}, "run_times": ["melt and quench of 2 cells with the learned potential PET-MAD, 64 runs (163 atoms): 2,110 to 5,695 s each on 4 vCPUs (AMD EPYC, Intel Xeon).", "r²SCAN relaxation in VASP, 128 runs (163 atoms): 940 to 15,876 s each on 16 vCPUs (AMD EPYC, Intel Xeon).", "HSE06 single point in VASP, 4 runs (163 atoms): 1,570 to 2,206 s each on 16 vCPUs (AMD EPYC)."]}